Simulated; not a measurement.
{"subject": "GaN with P on 1.39% of the N sites (6.1×10²⁰ cm⁻³)", "series": ["Dopants on 1.39% of the N sites of GaN (6.1×10²⁰ cm⁻³)", "P on N in GaN"], "host": {"name": "GaN", "space_group": "P6_3mc", "conventional_vectors_ang": {"a": [1.592, 2.757, 0.0], "b": [1.592, -2.757, 0.0], "c": [0.0, 0.0, -5.184]}, "about": "Its lattice was relaxed beforehand in our DFT code, with r²SCAN.", "conduction_edge_at": "Γ", "valence_edge_at": "Γ"}, "cell": {"about": "One neutral dopant in a periodic cell with the undoped lattice, so the dopants form an ordered array, all of them substitutional, with no pairs, clusters or compensating defects. It doesn't show whether so much can be dissolved, or how much of it would be active in a real sample. In particular, one neutral dopant can't form a negative DX centre by taking another's electron.", "formula": "Ga72N71P", "nearest_dopants_apart_ang": 11.0, "vectors_ang": [[0.0, 11.029, 0.0], [-9.552, 5.515, 0.0], [0.0, 0.0, 15.553]]}, "structure": {"method": "r²SCAN in VASP 6.6.1 (our patched build), on a k-mesh of 3×3×3, through Γ, with our own optimiser. PBEsol first relaxed 6 starts with no symmetry in a cell of 72 atoms: the dopant on its site, with its neighbours moved out or in, with a bond broken in either of two ways, and shaken. r²SCAN then relaxed the lowest few there, each with the symmetry that it nearly had, and the best once more with no symmetry and a bond stretched. The lowest, and up to three others that might be lower at this concentration, were then relaxed in this cell. A form with less symmetry is taken only if it's lower by about 0.03 eV. In r²SCAN, a dopant whose valence differs from the replaced atom's began with a moment, and unless one is given lost it, or was lower without it. A hybrid's own relaxation, which wasn't run, might trap a carrier that this leaves free.", "site": "N site, beside 4 Ga", "point_group": "3m", "keeps_the_site's_symmetry": true, "dopant's_move_ang": 0.02, "bonds_ang": ["Ga 2.196", "Ga 2.196", "Ga 2.196", "Ga 2.209"], "the_replaced_atom's_bonds_ang": ["Ga 1.946", "Ga 1.946", "Ga 1.946", "Ga 1.954"], "atoms_near_the_dopant_ang": ["P 0.000 0.000 0.000", "Ga 0.000 2.066 0.746", "Ga -1.789 -1.033 0.746", "Ga 1.789 -1.033 0.746", "Ga 0.000 0.000 -2.209", "Ga 0.000 0.000 3.221", "N 0.000 1.884 -2.658", "N -1.620 2.826 0.017", "N 3.258 -0.010 0.017", "N 1.620 2.826 0.017", "N -1.638 -2.816 0.017", "N -1.632 -0.942 -2.658", "N -3.258 -0.010 0.017", "N 1.638 -2.816 0.017", "N 1.632 -0.942 -2.658", "N 0.000 1.885 2.678", "N -1.632 -0.942 2.678", "N 1.632 -0.942 2.678", "Ga 3.168 1.829 0.659", "Ga 0.000 -3.658 0.659", "Ga -3.168 1.829 0.659", "Ga -1.583 2.763 -1.942", "Ga 3.184 -0.010 -1.942", "Ga 1.583 2.763 -1.942", "Ga -1.601 -2.752 -1.942", "Ga -3.184 -0.010 -1.942", "Ga 1.601 -2.752 -1.942"]}, "lattice_strain": {"method": "r²SCAN in VASP 6.6.1 (our patched build): the doped cell's stress, less the undoped cell's and corrected for the plane waves' cutoff and the forces left on its atoms, over the host's stiffness. This is the strain that would free the cell, to first order, averaged over the dopant's orientations. It includes the free carriers' own effect. The bands below are at the undoped lattice, and the gap's further change is the undoped host's under this strain, in r²SCAN.", "known_error": "Against measured lattices, for 17 dopants in Si, Ge, diamond, GaAs, GaSb and two oxides, the median error in the strain over the dopants' density was 0.25 Å³, or 9%, with every sign right, which passed our check. In those oxides, Nb's in SrTiO₃ was 1% too large, and Sn's in In₂O₃ 37% too small. It has no layered host.", "mean_linear_strain_percent": 0.288, "by_axis_percent": {"across c": 0.272, "along c": 0.319}, "linear_strain_over_the_dopants'_density_ang3": 4.71, "gap's_further_change_eV": -0.061}, "bands": {"method": "Each method is a self-consistent run in VASP 6.6.1 (our patched build) on the structure above, with a Gaussian smearing of 0.08 eV and no spin–orbit coupling. Our own script unfolds its orbitals by projecting them on the host's Bloch states. A doped cell's band edge is where most of the weight of the host's edge state has gone, so the dopant's own states may lie in the gap beyond it. Where the dopant splits degenerate states, an edge or valley is the mean of those that fold onto one k-point of the cell. Changes are from the same cell with no dopant, and an edge's own shift is against the mean potential at the cores of the host's atoms beyond the dopant's neighbours. A share on an atom is that of the weight within all the atoms' spheres. Carriers count as free where over half of their orbital (or 35%, if that gives a whole number of them) lies on the host's few states nearest the edge, or nearly all on its nearest dozen, and the edge itself holds some. Two filled orbitals that share one such state evenly count as one. The plane waves reach 430 eV, with the PAW files Ga_d_GW, N_GW and P_GW. The array folds host states near the conduction edge onto each other, and the dopant's self-consistent potential mixes them. The scattering potential is the root-mean-square matrix element between those that first become nearly level, about 0.65 eV from the edge and 0.40 Å⁻¹ apart, times the cell's volume. Where a second band is nearly level at the same wavevector, the mean includes the element with it too, which may be zero by symmetry. In the Born approximation the rate of scattering between them goes as its square. It isn't a mobility, and says nothing of scattering between other states. It's left out where the dopant mixes them strongly with further levels.", "known_error": "For 11 isovalent dopants in tetrahedral hosts and In₂O₃, HSE06's change of gap, with the lattice free, always had the measured sign, and a median error of 0.02 eV, or 18% (15 to 34% in the meta-GGAs). It missed our check on the differences between one host's dopants. In our tests on F in ZnO and Al in Si, a cutoff of 620 eV with finer grids moved the meta-GGAs' change of gap, Fermi level and mass by at most 1%. For Al in 54 atoms of Si, a finer k-mesh moved HSE06's by 3%, 1% and under 1%. The array's shape matters. For 147 dopants in two shapes of cell, scaled to one concentration, r²SCAN's change of gap differed by a median of 0.012 eV (28% of it), and for one in ten by over 0.04 eV, or more than its own size. ", "r²SCAN, a meta-GGA": {"k_mesh": "3×3×3, through Γ", "spin": "It was run without spin.", "outcome": "It gives no free carriers.", "undoped_gap_eV": 2.326, "gap_change_eV": -0.004, "conduction_edge": {"shift_eV": 0.044, "weight_kept_percent": 98, "on_the_dopant_percent": 0.5}, "valence_edge": {"shift_eV": 0.048, "weight_kept_percent": 95, "on_the_dopant_percent": 8.6, "split_between": [{"shift_eV": -0.149, "weight_percent": 31}, {"shift_eV": 0.146, "weight_percent": 64}]}, "gap_between_the_cell's_filled_and_empty_bands_at_the_k_points_run_eV": 2.224, "conduction_band_at_the_level_that_one_electron_for_each_dopant_would_reach": {"slope_over_the_undoped_band's": 0.99, "with_only_the_seven_nearest_put_down_to_the_array": 0.99, "with_the_array's_own_slowing": 0.99, "weight_kept_percent": 98, "on_the_dopant_percent": 0.5, "mostly_in_its_shell": "p", "on_the_replaced_atom_when_undoped_percent": 0.9}, "scattering_potential_for_electrons_eV_ang3": 27.0, "notes": ["The cell's own gap is narrower than that between these edges, since other states lie between them."]}, "TASK, a meta-GGA made for band gaps": {"k_mesh": "3×3×3, through Γ", "spin": "It was run without spin.", "outcome": "It gives no free carriers.", "undoped_gap_eV": 2.982, "gap_change_eV": -0.006, "conduction_edge": {"shift_eV": 0.045, "weight_kept_percent": 98, "on_the_dopant_percent": 0.5}, "valence_edge": {"shift_eV": 0.051, "weight_kept_percent": 95, "on_the_dopant_percent": 8.7, "split_between": [{"shift_eV": -0.154, "weight_percent": 31}, {"shift_eV": 0.153, "weight_percent": 63}]}, "gap_between_the_cell's_filled_and_empty_bands_at_the_k_points_run_eV": 2.874, "conduction_band_at_the_level_that_one_electron_for_each_dopant_would_reach": {"slope_over_the_undoped_band's": 0.99, "with_only_the_seven_nearest_put_down_to_the_array": 0.99, "with_the_array's_own_slowing": 0.99, "weight_kept_percent": 98, "on_the_dopant_percent": 0.5, "on_the_replaced_atom_when_undoped_percent": 0.9}, "scattering_potential_for_electrons_eV_ang3": 27.0, "notes": ["The cell's own gap is narrower than that between these edges, since other states lie between them."]}, "LAK, a meta-GGA made for gaps and bonding": {"k_mesh": "3×3×3, through Γ", "spin": "It was run without spin.", "outcome": "It gives no free carriers.", "undoped_gap_eV": 2.699, "gap_change_eV": -0.002, "conduction_edge": {"shift_eV": 0.045, "weight_kept_percent": 98, "on_the_dopant_percent": 0.5}, "valence_edge": {"shift_eV": 0.047, "weight_kept_percent": 95, "on_the_dopant_percent": 8.4, "split_between": [{"shift_eV": -0.152, "weight_percent": 28}, {"shift_eV": 0.134, "weight_percent": 66}]}, "gap_between_the_cell's_filled_and_empty_bands_at_the_k_points_run_eV": 2.61, "conduction_band_at_the_level_that_one_electron_for_each_dopant_would_reach": {"slope_over_the_undoped_band's": 0.99, "with_only_the_seven_nearest_put_down_to_the_array": 0.99, "with_the_array's_own_slowing": 0.99, "weight_kept_percent": 98, "on_the_dopant_percent": 0.5, "on_the_replaced_atom_when_undoped_percent": 0.9}, "scattering_potential_for_electrons_eV_ang3": 29.0, "notes": ["The cell's own gap is narrower than that between these edges, since other states lie between them."]}, "no_result": {"HSE06": "It wasn't run in this cell."}, "agreement": "The methods agree on the number of free carriers. At the undoped lattice the gap changes by no more than 0.01 eV in r²SCAN, TASK and LAK."}, "run_times": ["PBEsol relaxation of a doped cell in VASP, 6 runs (72 atoms): 224 to 395 s each on 8 vCPUs (AMD EPYC).", "r²SCAN relaxation of a doped cell in VASP, 3 runs (72 to 144 atoms): 546 to 6,276 s each on 32 vCPUs (AMD EPYC, Intel Xeon).", "r²SCAN bands of the doped cell in VASP (144 atoms): 2,759 s on 32 vCPUs (AMD EPYC).", "r²SCAN bands of the undoped cell in VASP (144 atoms): 2,691 s on 32 vCPUs (AMD EPYC).", "TASK bands of the doped cell in VASP (144 atoms): 2,001 s on 32 vCPUs (Intel Xeon).", "TASK bands of the undoped cell in VASP (144 atoms): 1,520 s on 32 vCPUs (AMD EPYC).", "LAK bands of the doped cell in VASP (144 atoms): 2,380 s on 32 vCPUs (AMD EPYC).", "LAK bands of the undoped cell in VASP (144 atoms): 2,446 s on 32 vCPUs (AMD EPYC).", "r²SCAN stress of the doped cell in VASP (144 atoms): 3,761 s on 32 vCPUs (AMD EPYC).", "r²SCAN stress of the undoped cell in VASP (144 atoms): 1,853 s on 32 vCPUs (AMD EPYC)."]}